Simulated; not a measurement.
{"formula": "K6AuBr5", "space_group": "C2/m", "property": "relaxed structure and formation energy", "method": {"name": "r²SCAN+rVV10", "program": "our DFT code"}, "notes": ["A learned potential took the relaxation's first steps, and DFT finished it. No distortion of lower symmetry was looked for, except any that an order of spins or orbitals brings, so the crystal may be unstable against one.", "The values with spin–orbit coupling rest on a further run, with no atom moved. All the others leave it out. In our tests on six compounds, our DFT code and VASP differed by 0.01 eV per atom on average in the coupling's effect on the formation energy.", "The hull is built from a list of measured and predicted phases of these elements, in the same method. Most of those were relaxed by a learned potential and then loosely by DFT, which in a few left the potential's cell as it was.", "In our tests the cohesive energies of 22 transition metals missed by 0.4 eV per atom on average, and a compound carries its elements' errors in proportion.", "A label such as K1 counts that element's sites, in the structure's order.", "The formation energy is relative to bcc K, fcc Au and solid Br₂.", "Our list of phases has no other structure of this formula, so none was compared.", "In our tests on compounds of Rh, Ir, Pd, Pt or Au with oxygen or a halogen, the gap in r²SCAN+rVV10 was typically 30 to 50% narrower than HSE06's, which may itself be too wide.", "With spin–orbit coupling a gap in r²SCAN+rVV10 is usually too narrow, so it needn't be nearer the real one than the gap without."], "values": {"formation_energy_eV_per_atom": -1.67, "energy_above_hull_meV_per_atom": 25, "cohesive_energy_eV_per_atom": 3.07, "band_gap_eV": 4.34, "gap_is_direct": false, "least_direct_gap_eV": 4.36, "density_g_per_cm3": 3.28, "volume_Å3_per_atom": 35.11, "magnetic_order": "none", "formation_energy_with_spin_orbit_eV_per_atom": -1.655, "band_gap_with_spin_orbit_eV": 4.2, "least_direct_gap_with_spin_orbit_eV": 4.2, "dimensions_of_bonding": 3, "is_polar": false, "nearest_neighbours_Å": {"K–Br": 3.25, "K–Au": 3.3}, "neighbours": {"K1": "5 Br (1 at 3.25 and 4 at 3.27 Å) and 1 Au at 3.30 Å", "K2": "5 Br (1 at 3.26, 2 at 3.27 and 2 at 3.28 Å) and 1 Au at 3.30 Å", "Au": "6 K at 3.30 Å [octahedron]", "Br1": "6 K (2 at 3.25 and 4 at 3.28 Å)", "Br2": "6 K at 3.27 Å", "Br3": "6 K (2 at 3.26, 2 at 3.27 and 2 at 3.28 Å)"}, "lowest_mixture_of_other_formulas": [{"formula": "KBr", "space_group": "Fm-3m", "share_of_atoms": 0.833, "formation_energy_eV_per_atom": -1.979, "structure_is_from": "the Materials Project"}, {"formula": "K3Au2", "space_group": "C2/c", "share_of_atoms": 0.083, "formation_energy_eV_per_atom": -0.233, "structure_is_from": "our own calculations"}, {"formula": "K2Au3", "space_group": "Immm", "share_of_atoms": 0.083, "formation_energy_eV_per_atom": -0.31, "structure_is_from": "the Materials Project"}], "energy_above_that_mixture_meV_per_atom": 25}, "structure": {"cell": {"a": 8.021, "b": 13.892, "c": 8.02, "beta": 109.47}, "sites": [["K", "4i", 0.2523, 0, 0.7488], ["K", "8j", 0.2482, 0.332, 0.7486], ["Au", "2a", 0, 0, 0], ["Br", "2d", 0, 0.5, 0.5], ["Br", "4g", 0, 0.3332, 0], ["Br", "4h", 0, 0.1658, 0.5]], "relaxed_in": "r²SCAN+rVV10", "before_relaxation": {"source": "a calculated one from the Alexandria database", "space_group": "C2/m", "cell": {"a": 8.223, "b": 14.242, "c": 8.226, "beta": 109.49}, "sites": [["K", "4i", 0.2534, 0, 0.748], ["K", "8j", 0.2475, 0.3312, 0.7479], ["Au", "2a", 0, 0, 0], ["Br", "2d", 0, 0.5, 0.5], ["Br", "4g", 0, 0.3332, 0], ["Br", "4h", 0, 0.1659, 0.5]]}}, "notes_on_the_results": {"notes": ["The relaxed crystal is itself among the listed phases, one from Alexandria.", "No moments survive from a start with parallel spins.", "The band gap is indirect, from the zone-boundary point k = (0, 1, 0.5) to the zone-boundary point k = (0, 0, 0.5). The least direct gap lies at the zone-boundary point k = (0, 0, 0.5). Here k is in the reciprocal axes of the conventional cell."], "on_the_method": {"known_error": "On compounds with a large volume per atom in our tests, it missed measured formation enthalpies by 0.06 eV per atom and volumes by 1.7% on average. Its competing phases and elements may have used any of our builds. Put on one zero, their energies agreed within 0.13 meV per atom in nine of ten, but about one magnetic run in fifty ended in another state."}}, "run_times": {"relaxation_and_ground_state": ["The learned potential PET-MAD, first guess at the structure, which DFT may not use (12 atoms): 19 s on 4 vCPUs (AMD EPYC).", "Our DFT code, r²SCAN+rVV10 single point, 2 runs (12 atoms): 12 s (20 k-points) and 13 s (3×3×3 k-mesh, spin-polarised) on 4 vCPUs (Intel Xeon).", "Our DFT code, r²SCAN+rVV10 relaxation, 2 runs (12 atoms): 10 s (3×3×3 k-mesh, 5 steps) and 16 s (96 k-points, 2 steps) on 16 vCPUs (Intel Xeon).", "Our DFT code, r²SCAN+rVV10 single point with band energies, 2 runs (12 atoms, 3×3×3 k-mesh): 18 s (bands at 77 k-points) and 19 s (bands at 76 k-points) on 16 vCPUs (Intel Xeon).", "Our DFT code, r²SCAN+rVV10+SOC single point with band energies, 2 runs (12 atoms, 20 k-points): 18 s (with a search for the band edges over many further k-points) and 26 s (bands at 10 k-points) on 16 vCPUs (Intel Xeon).", "Together these used 31 vCPU-minutes."]}}